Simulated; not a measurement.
{"material": "ScGa₂ on AlN(10-10)", "family": "contacts to nitride semiconductors", "design": {"semiconductor": "AlN", "face": "(10-10)", "contact": "ScGa2"}, "name": "ScGa₂ on AlN(10-10)", "semiconductor": "AlN", "semiconductor_face": "(10-10)", "contact": "ScGa2", "contact_structure": "relaxed from COD 1523235", "contact_space_group": "Imma", "spin": "none, so any magnetic order is left out", "terminating_element": null, "segregated_element": null, "method": "Periodic cells of alternating semiconductor and contact, each with two interfaces and its own orientation of the contact, which takes the strain. The learned potential PET-MAD chose each cell's endings and arrangement. Our DFT code then relaxed all but the semiconductor's middle in r²SCAN (PAW, 480 eV). A barrier joins r²SCAN's Fermi level to the bulk's HSE06 band edges through the electrostatic potential in that middle, with spin–orbit coupling in the valence edge. It and the interface energy are means of the cell's two interfaces. The interface energy is against the bulk semiconductor and the strained contact, whose strain energy is the learned potential's, at the chemical potentials given, and against the pure element for any added atoms. A relaxation has settled once its forces are under 0.12 eV/Å and the next step promises under 0.03 eV, or once they are under 0.35 eV/Å and two steps have gained under 0.03 eV.", "check_against_measurements": {"summary": "This method failed its comparison with measurements on such contacts. Against published electron barriers of 13 contacts on GaN and AlN, it was 1.16 eV off (root mean square), though studies of n-type and p-type layers differ by more than that among themselves. Within one study, the difference between two contacts was 1.00 eV off, which is worse than the 0.42 eV of predicting none. AlGaN₂, BN, most compounds and interface energies are unchecked. That comparison came before the search was made to favour stoichiometric faces, and a rerun of most of its cases was still worse than predicting none. The calculated gaps of GaN and AlN are 3.15 and 5.61 eV, against a measured 3.43 (Liu et al., MRS Proceedings) and 6.02 (Physical Review B 82, 075208, 2010). So these values are this method's, and aren't known to be a real contact's.", "properties": {}}, "notes": ["every interface is clean and at 0 K; the search lets the outer 3 to 4 Å of each crystal mix, which for a reactive metal can take up most or all of the contact, as that may be only 11 Å thick", "the search is short and can miss the lowest arrangement, and the barriers have no image lowering or band bending", "the k-mesh is shifted to leave out the zone's centre, so states at a band's very edge aren't sampled; a negative barrier means that the Fermi level lies in the band, and its size is rough", "VASP supplied the band edges' small steps from the k-mesh to the true extrema, and the spin–orbit shift"], "electron_barrier_eV": 2.04, "hole_barrier_eV": 3.57, "hse06_band_gap_eV": 5.61, "interface_energy_J_per_m2": 1.46, "values_are": "means over the cells", "cells_without_a_result": 0, "barrier_standard_error_eV": 0.26, "barrier_standard_error_is": "from these cells' scatter", "chemical_potentials_against_the_elements_eV": {"Al": -1.63, "N": -1.63, "Sc": -0.96, "Ga": -0.48}, "cells": [{"contact_face": "(011)", "contact_strains_percent": [1.3, -3.1], "area_angstrom2": 61.8, "formula": "Al72Ga34N72Sc18", "electron_barrier_eV": 2.29, "hole_barrier_eV": 3.31, "interface_energy_J_per_m2": 1.42, "rough_electron_barriers_at_the_semiconductors_upper_and_lower_faces_from_the_field_in_its_middle_eV": [2.37, 2.22], "k_mesh": [4, 4, 1], "largest_force_eV_per_angstrom": 0.108, "relaxation_settled": true, "thickest_mixed_layer_angstrom": 0.0, "contact_atoms": 52, "contact_atoms_over_3.6_angstrom_from_the_semiconductors": 37, "structure_from_the_learned_potential": {"lattice_angstrom": [[6.212, 4.974, 0.0], [-6.212, 4.974, 0.0], [-2.572, 2.562, 39.758]], "species": ["Ga", "Ga", "Ga", "Sc", "Sc", "Sc", "Ga", "Ga", "Ga", "Ga", "Ga", "Ga", "Ga", "Ga", "Ga", "Sc", "Sc", "Sc", "N", "N", "N", "N", "Al", "Al", "Al", "Al", "Al", "Al", "Al", "N", "N", "N", "N", "Al", "N", "N", "N", "Al", "Al", "Al", "Al", "N", "N", "N", "N", "N", "Al", "Al", "Al", "Al", "Al", "N", "Al", "N", "Al", "N", "Al", "N", "Al", "N", "Al", "N", "Al", "N", "Al", "N", "Al", "N", "Al", "N", "Al", "N", "Al", "N", "Al", "N", "Al", "N", "Al", "N", "Al", "N", "Al", "N", "Al", "N", "Al", "N", "Al", "N", "Al", "N", "Al", "N", "Al", "N", "Al", "N", "Al", "N", "Al", "N", "Al", "N", "Al", "N", "Al", "N", "Al", "N", "Al", "N", "Al", "N", "Al", "N", "Al", "N", "Al", "N", "Al", "N", "Al", "N", "Al", "N", "Al", "N", "Al", "N", "Al", "Al", "Al", "Al", "N", "N", "N", "N", "N", "Al", "Al", "Al", "N", "Al", "N", "N", "Al", "N", "Al", "Al", "N", "N", "N", "Al", "N", "N", "Al", "Al", "Al", "Al", "N", "N", "Sc", "Sc", "Sc", "Ga", "Ga", "Ga", "Ga", "Ga", "Ga", "Ga", "Ga", "Ga", "Ga", "Sc", "Sc", "Sc", "Sc", "Sc", "Sc", "Ga", "Ga", "Ga", "Ga", "Ga", "Ga", "Ga", "Ga", "Ga", "Ga", "Ga", "Ga", "Sc", "Sc", "Sc"], "cartesian_positions_angstrom": [[1.551, 6.361, -16.594], [-0.558, 1.388, -16.577], [-2.557, 6.359, -16.58], [3.632, 4.234, -16.559], [-0.539, 4.234, -16.557], [-4.662, 4.259, -16.51], [1.55, 2.297, -15.641], [-0.493, 7.353, -15.51], [-2.62, 2.384, -15.505], [1.549, 4.592, -14.68], [5.665, 4.694, -14.527], [-2.568, 4.699, -14.522], [3.546, 5.647, -13.616], [-0.446, 5.648, -13.616], [-4.666, 5.631, -13.487], [-2.728, 7.768, -13.326], [-0.382, 2.795, -13.325], [1.551, 7.773, -12.921], [3.143, 3.078, -11.273], [-0.04, 3.079, -11.272], [-3.205, 3.077, -11.239], [0.095, 8.051, -11.238], [3.125, 4.976, -11.192], [-0.021, 4.976, -11.193], [0.053, 9.921, -11.152], [-3.162, 4.948, -11.151], [1.552, 2.514, -10.371], [-1.508, 7.471, -10.36], [-1.6, 2.498, -10.36], [4.688, 5.568, -10.344], [-1.584, 5.567, -10.345], [1.552, 5.556, -10.328], [-4.66, 5.6, -10.255], [1.552, 7.453, -10.193], [1.552, 3.08, -8.566], [-1.541, 8.052, -8.564], [-1.567, 3.079, -8.564], [4.669, 4.976, -8.507], [-1.565, 4.976, -8.507], [1.552, 4.96, -8.497], [-4.659, 4.992, -8.458], [1.552, 8.065, -8.464], [3.108, 5.567, -7.639], [-0.005, 5.567, -7.639], [-0.009, 0.604, -7.617], [-3.099, 5.577, -7.616], [-3.104, 7.474, -7.638], [-0.004, 2.501, -7.638], [-0.014, 7.466, -7.6], [3.119, 7.466, -7.6], [-0.001, 4.983, -5.819], [-0.001, 3.087, -5.85], [-3.103, 4.988, -5.811], [-3.102, 3.089, -5.831], [3.107, 4.983, -5.819], [3.106, 3.087, -5.85], [-0.003, 0.015, -5.812], [-0.005, 8.062, -5.831], [-1.553, 2.501, -4.931], [4.659, 5.576, -4.931], [1.553, 7.475, -4.931], [1.553, 5.576, -4.931], [1.553, 2.501, -4.931], [-4.659, 5.576, -4.931], [-1.553, 7.475, -4.931], [-1.553, 5.576, -4.931], [1.553, 4.988, -3.138], [1.553, 3.089, -3.138], [-1.553, 4.988, -3.138], [-1.553, 3.089, -3.138], [4.659, 4.988, -3.138], [-1.553, 8.062, -3.138], [-4.659, 4.988, -3.138], [1.553, 8.062, -3.138], [0.0, 2.501, -2.242], [0.0, 0.602, -2.242], [-3.106, 2.501, -2.242], [3.106, 5.576, -2.242], [3.106, 2.501, -2.242], [-3.106, 5.576, -2.242], [0.0, 7.475, -2.242], [0.0, 5.576, -2.242], [3.106, 4.988, -0.448], [3.106, 3.089, -0.448], [0.0, 4.988, -0.448], [0.0, 3.089, -0.448], [0.0, 0.014, -0.448], [0.0, 8.062, -0.448], [-3.106, 4.988, -0.448], [-3.106, 3.089, -0.448], [1.553, 2.501, 0.448], [-4.659, 5.576, 0.448], [-1.553, 2.501, 0.448], [4.659, 5.576, 0.448], [-1.553, 7.475, 0.448], [-1.553, 5.576, 0.448], [1.553, 7.475, 0.448], [1.553, 5.576, 0.448], [4.659, 4.988, 2.242], [-1.553, 8.062, 2.242], [1.553, 4.988, 2.242], [1.553, 3.089, 2.242], [-4.659, 4.988, 2.242], [1.553, 8.062, 2.242], [-1.553, 4.988, 2.242], [-1.553, 3.089, 2.242], [3.106, 2.501, 3.138], [-3.106, 5.576, 3.138], [0.0, 2.501, 3.138], [0.0, 0.602, 3.138], [0.0, 7.475, 3.138], [0.0, 5.576, 3.138], [-3.106, 2.501, 3.138], [3.106, 5.576, 3.138], [0.0, 0.014, 4.931], [0.0, 8.062, 4.931], [3.106, 4.988, 4.931], [3.106, 3.089, 4.931], [-3.106, 4.988, 4.931], [-3.106, 3.089, 4.931], [0.0, 4.988, 4.931], [0.0, 3.089, 4.931], [-1.552, 7.476, 5.818], [-1.549, 5.577, 5.826], [1.552, 2.503, 5.818], [-4.663, 5.577, 5.826], [1.553, 7.471, 5.821], [1.553, 5.574, 5.846], [-1.552, 2.498, 5.821], [4.658, 5.574, 5.846], [-4.669, 4.983, 7.593], [-1.541, 4.984, 7.594], [1.554, 4.985, 7.63], [4.66, 4.985, 7.63], [1.549, 3.09, 7.628], [-1.546, 8.063, 7.628], [1.555, 8.056, 7.64], [-1.553, 3.083, 7.64], [-3.105, 5.584, 8.455], [-3.104, 7.487, 8.496], [3.107, 7.442, 8.507], [0.007, 2.494, 8.513], [-0.007, 5.57, 8.539], [-0.004, 7.467, 8.512], [0.009, 0.597, 8.538], [3.107, 5.561, 8.559], [-3.104, 4.952, 10.173], [3.107, 3.11, 10.311], [0.043, 9.96, 10.32], [-0.038, 4.987, 10.322], [0.02, 3.088, 10.345], [-0.016, 8.062, 10.345], [-3.104, 3.066, 10.347], [3.108, 5.004, 10.366], [-4.573, 5.522, 11.198], [-1.637, 5.522, 11.199], [1.585, 2.452, 11.192], [-1.582, 7.426, 11.192], [-1.53, 2.529, 11.224], [1.534, 7.503, 11.225], [4.698, 5.601, 11.234], [1.518, 5.602, 11.234], [-3.102, 5.366, 12.882], [5.174, 5.343, 13.222], [1.063, 5.341, 13.227], [1.489, 2.662, 13.781], [-1.472, 7.638, 13.781], [-1.28, 3.159, 13.95], [1.292, 8.137, 13.954], [3.118, 5.119, 15.166], [-1.072, 5.463, 15.188], [-5.118, 5.468, 15.191], [-3.092, 6.707, 15.949], [1.147, 6.541, 16.037], [-1.126, 1.571, 16.039], [-3.096, 3.712, 16.206], [0.923, 3.73, 16.269], [-0.897, 8.706, 16.269], [-5.159, 5.935, 18.114], [-1.031, 5.934, 18.116], [3.118, 5.918, 18.135], [3.124, 3.045, 18.129], [1.065, 7.986, 18.175], [-1.043, 3.013, 18.178], [-3.098, 4.095, 19.105], [1.05, 4.074, 19.114], [-1.017, 9.061, 19.113], [-3.095, 6.35, 20.236], [1.053, 6.339, 20.241], [-1.024, 1.37, 20.262], [3.118, 7.38, 21.183], [1.05, 2.403, 21.176], [-1.022, 7.367, 21.167], [-1.027, 4.485, 21.203], [3.12, 4.505, 21.241], [-5.164, 4.506, 21.239]]}, "structure_relaxed_in_r2scan": {"lattice_angstrom": [[6.212, 4.974, 0.0], [-6.212, 4.974, 0.0], [-2.579, 2.508, 39.744]], "species": ["Ga", "Ga", "Ga", "Sc", "Sc", "Sc", "Ga", "Ga", "Ga", "Ga", "Ga", "Ga", "Ga", "Ga", "Ga", "Sc", "Sc", "Sc", "N", "N", "N", "N", "Al", "Al", "Al", "Al", "Al", "Al", "Al", "N", "N", "N", "N", "Al", "N", "N", "N", "Al", "Al", "Al", "Al", "N", "N", "N", "N", "N", "Al", "Al", "Al", "Al", "Al", "N", "Al", "N", "Al", "N", "Al", "N", "Al", "N", "Al", "N", "Al", "N", "Al", "N", "Al", "N", "Al", "N", "Al", "N", "Al", "N", "Al", "N", "Al", "N", "Al", "N", "Al", "N", "Al", "N", "Al", "N", "Al", "N", "Al", "N", "Al", "N", "Al", "N", "Al", "N", "Al", "N", "Al", "N", "Al", "N", "Al", "N", "Al", "N", "Al", "N", "Al", "N", "Al", "N", "Al", "N", "Al", "N", "Al", "N", "Al", "N", "Al", "N", "Al", "N", "Al", "N", "Al", "N", "Al", "N", "Al", "Al", "Al", "Al", "N", "N", "N", "N", "N", "Al", "Al", "Al", "N", "Al", "N", "N", "Al", "N", "Al", "Al", "N", "N", "N", "Al", "N", "N", "Al", "Al", "Al", "Al", "N", "N", "Sc", "Sc", "Sc", "Ga", "Ga", "Ga", "Ga", "Ga", "Ga", "Ga", "Ga", "Ga", "Ga", "Sc", "Sc", "Sc", "Sc", "Sc", "Sc", "Ga", "Ga", "Ga", "Ga", "Ga", "Ga", "Ga", "Ga", "Ga", "Ga", "Ga", "Ga", "Sc", "Sc", "Sc"], "cartesian_positions_angstrom": [[1.551, 6.429, -16.584], [-0.546, 1.46, -16.544], [-2.563, 6.436, -16.561], [3.623, 4.301, -16.529], [-0.523, 4.308, -16.525], [-4.657, 4.311, -16.465], [1.554, 2.406, -15.601], [-0.489, 7.415, -15.486], [-2.623, 2.445, -15.484], [1.554, 4.695, -14.601], [5.677, 4.743, -14.492], [-2.578, 4.754, -14.494], [3.589, 5.691, -13.586], [-0.484, 5.686, -13.588], [-4.663, 5.663, -13.446], [-2.699, 7.784, -13.325], [-0.408, 2.808, -13.322], [1.549, 7.823, -12.966], [3.146, 3.082, -11.258], [-0.041, 3.082, -11.257], [-3.198, 3.102, -11.215], [0.092, 8.076, -11.214], [3.137, 4.974, -11.21], [-0.033, 4.974, -11.211], [0.067, 9.935, -11.165], [-3.174, 4.961, -11.166], [1.553, 2.516, -10.382], [-1.504, 7.479, -10.368], [-1.604, 2.505, -10.368], [4.692, 5.575, -10.331], [-1.588, 5.576, -10.331], [1.552, 5.558, -10.337], [-4.659, 5.612, -10.23], [1.553, 7.461, -10.215], [1.553, 3.087, -8.554], [-1.542, 8.056, -8.548], [-1.564, 3.082, -8.548], [4.671, 4.981, -8.524], [-1.566, 4.981, -8.524], [1.553, 4.968, -8.522], [-4.659, 4.994, -8.468], [1.553, 8.063, -8.459], [3.109, 5.568, -7.636], [-0.004, 5.568, -7.636], [-0.009, 0.604, -7.608], [-3.098, 5.578, -7.608], [-3.105, 7.476, -7.645], [-0.002, 2.503, -7.645], [-0.013, 7.468, -7.608], [3.119, 7.468, -7.608], [-0.001, 4.984, -5.831], [-0.0, 3.088, -5.842], [-3.103, 4.989, -5.819], [-3.102, 3.088, -5.823], [3.107, 4.984, -5.831], [3.106, 3.088, -5.842], [-0.003, 0.015, -5.819], [-0.004, 8.062, -5.824], [-1.553, 2.501, -4.931], [4.659, 5.576, -4.931], [1.553, 7.475, -4.931], [1.553, 5.576, -4.931], [1.553, 2.501, -4.931], [-4.659, 5.576, -4.931], [-1.553, 7.475, -4.931], [-1.553, 5.576, -4.931], [1.553, 4.988, -3.138], [1.553, 3.089, -3.138], [-1.553, 4.988, -3.138], [-1.553, 3.089, -3.138], [4.659, 4.988, -3.138], [-1.553, 8.062, -3.138], [-4.659, 4.988, -3.138], [1.553, 8.062, -3.138], [0.0, 2.501, -2.242], [0.0, 0.602, -2.242], [-3.106, 2.501, -2.242], [3.106, 5.576, -2.242], [3.106, 2.501, -2.242], [-3.106, 5.576, -2.242], [0.0, 7.475, -2.242], [0.0, 5.576, -2.242], [3.106, 4.988, -0.448], [3.106, 3.089, -0.448], [0.0, 4.988, -0.448], [0.0, 3.089, -0.448], [0.0, 0.014, -0.448], [0.0, 8.062, -0.448], [-3.106, 4.988, -0.448], [-3.106, 3.089, -0.448], [1.553, 2.501, 0.448], [-4.659, 5.576, 0.448], [-1.553, 2.501, 0.448], [4.659, 5.576, 0.448], [-1.553, 7.475, 0.448], [-1.553, 5.576, 0.448], [1.553, 7.475, 0.448], [1.553, 5.576, 0.448], [4.659, 4.988, 2.242], [-1.553, 8.062, 2.242], [1.553, 4.988, 2.242], [1.553, 3.089, 2.242], [-4.659, 4.988, 2.242], [1.553, 8.062, 2.242], [-1.553, 4.988, 2.242], [-1.553, 3.089, 2.242], [3.106, 2.501, 3.138], [-3.106, 5.576, 3.138], [0.0, 2.501, 3.138], [0.0, 0.602, 3.138], [0.0, 7.475, 3.138], [0.0, 5.576, 3.138], [-3.106, 2.501, 3.138], [3.106, 5.576, 3.138], [0.0, 0.014, 4.931], [0.0, 8.062, 4.931], [3.106, 4.988, 4.931], [3.106, 3.089, 4.931], [-3.106, 4.988, 4.931], [-3.106, 3.089, 4.931], [0.0, 4.988, 4.931], [0.0, 3.089, 4.931], [-1.552, 7.479, 5.829], [-1.55, 5.579, 5.816], [1.552, 2.505, 5.828], [-4.662, 5.579, 5.816], [1.553, 7.473, 5.831], [1.554, 5.575, 5.836], [-1.553, 2.499, 5.831], [4.657, 5.575, 5.836], [-4.667, 4.99, 7.598], [-1.544, 4.99, 7.599], [1.556, 4.992, 7.638], [4.656, 4.992, 7.637], [1.549, 3.095, 7.625], [-1.548, 8.069, 7.625], [1.557, 8.062, 7.632], [-1.556, 3.089, 7.632], [-3.106, 5.593, 8.449], [-3.106, 7.497, 8.517], [3.106, 7.45, 8.527], [0.002, 2.503, 8.524], [-0.007, 5.579, 8.518], [-0.0, 7.476, 8.524], [0.008, 0.606, 8.517], [3.106, 5.567, 8.554], [-3.106, 4.964, 10.187], [3.106, 3.125, 10.318], [0.044, 9.974, 10.315], [-0.043, 5.001, 10.317], [0.01, 3.103, 10.327], [-0.007, 8.077, 10.327], [-3.105, 3.076, 10.338], [3.106, 5.018, 10.395], [-4.581, 5.554, 11.172], [-1.631, 5.555, 11.17], [1.572, 2.471, 11.2], [-1.57, 7.446, 11.198], [-1.534, 2.539, 11.244], [1.536, 7.512, 11.246], [4.71, 5.615, 11.225], [1.503, 5.615, 11.226], [-3.097, 5.396, 12.909], [5.288, 5.361, 13.204], [0.939, 5.362, 13.21], [1.523, 2.712, 13.76], [-1.506, 7.686, 13.756], [-1.458, 3.16, 13.922], [1.484, 8.131, 13.923], [3.115, 4.868, 15.03], [-1.072, 5.563, 15.204], [-5.122, 5.56, 15.203], [-3.098, 6.771, 15.94], [1.278, 6.529, 15.958], [-1.257, 1.558, 15.955], [-3.096, 3.779, 16.265], [0.835, 3.73, 16.265], [-0.818, 8.702, 16.262], [-5.171, 5.926, 18.132], [-1.029, 5.925, 18.134], [3.119, 5.879, 18.103], [3.112, 3.017, 18.131], [1.085, 7.967, 18.175], [-1.066, 3.0, 18.178], [-3.101, 4.082, 19.139], [1.032, 4.051, 19.101], [-1.013, 9.028, 19.089], [-3.103, 6.331, 20.286], [1.068, 6.312, 20.255], [-1.044, 1.325, 20.276], [3.12, 7.35, 21.205], [1.032, 2.378, 21.18], [-1.02, 7.354, 21.15], [-1.024, 4.478, 21.224], [3.116, 4.485, 21.245], [-5.173, 4.487, 21.251]]}}, {"contact_face": "(110)", "contact_strains_percent": [6.7, -5.2], "area_angstrom2": 61.8, "formula": "Al71Ga32N73Sc20", "electron_barrier_eV": 1.78, "hole_barrier_eV": 3.83, "interface_energy_J_per_m2": 1.49, "rough_electron_barriers_at_the_semiconductors_upper_and_lower_faces_from_the_field_in_its_middle_eV": [2.03, 1.52], "k_mesh": [4, 4, 1], "largest_force_eV_per_angstrom": 0.119, "relaxation_settled": true, "thickest_mixed_layer_angstrom": 0.2, "contact_atoms": 52, "contact_atoms_over_3.6_angstrom_from_the_semiconductors": 37, "structure_from_the_learned_potential": {"lattice_angstrom": [[3.106, 4.974, 0.0], [-9.318, 4.974, 0.0], [-0.685, -0.282, 40.026]], "species": ["Ga", "Ga", "Ga", "Ga", "Ga", "Sc", "Ga", "Ga", "Ga", "Sc", "N", "Sc", "Sc", "Sc", "Al", "N", "N", "N", "Al", "Al", "Al", "N", "N", "N", "N", "N", "Al", "Al", "Al", "Al", "Al", "Al", "Al", "Al", "N", "N", "N", "N", "N", "N", "N", "N", "Al", "Al", "Al", "Al", "Al", "N", "Al", "N", "Al", "N", "Al", "N", "Al", "N", "Al", "N", "Al", "N", "Al", "N", "Al", "N", "Al", "N", "Al", "N", "Al", "N", "Al", "N", "Al", "N", "Al", "N", "Al", "N", "Al", "N", "Al", "N", "Al", "N", "Al", "N", "Al", "N", "Al", "N", "Al", "N", "Al", "N", "Al", "N", "Al", "N", "Al", "N", "Al", "N", "Al", "N", "Al", "N", "Al", "N", "Al", "N", "Al", "N", "Al", "N", "Al", "N", "Al", "N", "Al", "N", "Al", "N", "Al", "N", "Al", "N", "Al", "Al", "Al", "Al", "N", "N", "N", "N", "N", "Al", "Al", "N", "N", "Al", "Al", "N", "Al", "Al", "Al", "N", "N", "N", "N", "Al", "Al", "Al", "N", "Al", "N", "N", "N", "Sc", "Sc", "Sc", "Sc", "Ga", "Ga", "Ga", "Ga", "Sc", "Ga", "Ga", "Ga", "Ga", "Sc", "Sc", "Ga", "Ga", "Ga", "Ga", "Sc", "Sc", "Ga", "Ga", "Ga", "Ga", "Sc", "Sc", "Ga", "Ga", "Ga", "Ga", "Sc", "Sc", "Ga", "Ga", "Ga", "Ga", "Sc", "Sc"], "cartesian_positions_angstrom": [[1.565, 4.437, -15.842], [-3.086, 6.908, -15.457], [-0.442, 7.406, -15.323], [-5.382, 8.436, -15.298], [-0.098, 2.469, -15.327], [-5.796, 4.68, -14.715], [-0.038, 5.114, -13.946], [-3.002, 4.901, -13.853], [0.081, 0.359, -13.846], [-7.465, 7.53, -13.186], [-6.212, 5.786, -13.048], [-1.515, 2.566, -13.0], [-4.598, 7.116, -12.923], [-1.545, 7.14, -12.86], [-6.225, 4.974, -11.344], [-3.095, 8.0, -11.312], [-6.204, 8.034, -11.284], [-0.028, 2.998, -11.285], [-6.212, 9.933, -11.246], [0.01, 4.898, -11.252], [-3.098, 4.876, -11.238], [-3.108, 2.966, -11.246], [-4.657, 5.562, -10.398], [-7.756, 5.535, -10.363], [-1.551, 5.55, -10.371], [1.545, 5.52, -10.344], [-7.769, 7.437, -10.305], [-4.658, 7.484, -10.257], [-1.557, 2.435, -10.241], [-1.567, 7.457, -10.223], [-4.661, 4.995, -8.527], [-7.761, 4.983, -8.521], [1.551, 4.952, -8.506], [-1.551, 4.971, -8.511], [1.548, 3.062, -8.54], [-4.657, 8.057, -8.514], [-1.554, 3.078, -8.516], [-4.661, 3.096, -8.503], [-3.105, 5.575, -7.649], [-0.003, 0.587, -7.642], [-6.21, 5.572, -7.643], [-0.002, 5.568, -7.642], [-6.217, 7.464, -7.608], [0.003, 2.481, -7.605], [-3.109, 7.47, -7.593], [-3.105, 2.491, -7.595], [-3.106, 4.988, -5.817], [-3.106, 3.09, -5.836], [0.0, 4.984, -5.814], [0.001, 3.086, -5.842], [-6.211, 4.989, -5.817], [-3.106, 8.064, -5.833], [0.001, 0.011, -5.815], [-6.213, 8.06, -5.841], [-4.659, 2.501, -4.931], [-1.553, 5.576, -4.931], [-1.553, 2.501, -4.931], [1.553, 5.576, -4.931], [-4.659, 7.475, -4.931], [-4.659, 5.576, -4.931], [1.553, 2.501, -4.931], [-7.765, 5.576, -4.931], [-1.553, 4.988, -3.138], [-1.553, 3.089, -3.138], [1.553, 4.988, -3.138], [1.553, 3.089, -3.138], [-4.659, 4.988, -3.138], [-4.659, 3.089, -3.138], [-7.765, 4.988, -3.138], [-4.659, 8.062, -3.138], [-3.106, 2.501, -2.242], [0.0, 5.576, -2.242], [0.0, 2.501, -2.242], [0.0, 0.602, -2.242], [-3.106, 7.475, -2.242], [-3.106, 5.576, -2.242], [-6.212, 7.475, -2.242], [-6.212, 5.576, -2.242], [0.0, 4.988, -0.448], [0.0, 3.089, -0.448], [0.0, 0.014, -0.448], [-6.212, 8.062, -0.448], [-3.106, 4.988, -0.448], [-3.106, 3.089, -0.448], [-6.212, 4.988, -0.448], [-3.106, 8.062, -0.448], [-1.553, 2.501, 0.448], [1.553, 5.576, 0.448], [1.553, 2.501, 0.448], [-7.765, 5.576, 0.448], [-4.659, 2.501, 0.448], [-1.553, 5.576, 0.448], [-4.659, 7.475, 0.448], [-4.659, 5.576, 0.448], [1.553, 4.988, 2.242], [1.553, 3.089, 2.242], [-7.765, 4.988, 2.242], [-4.659, 8.062, 2.242], [-1.553, 4.988, 2.242], [-1.553, 3.089, 2.242], [-4.659, 4.988, 2.242], [-4.659, 3.089, 2.242], [0.0, 2.501, 3.138], [0.0, 0.602, 3.138], [-6.212, 7.475, 3.138], [-6.212, 5.576, 3.138], [-3.106, 2.501, 3.138], [0.0, 5.576, 3.138], [-3.106, 7.475, 3.138], [-3.106, 5.576, 3.138], [0.0, 0.014, 4.931], [-6.212, 8.062, 4.931], [-6.212, 4.988, 4.931], [-3.106, 8.062, 4.931], [0.0, 4.988, 4.931], [0.0, 3.089, 4.931], [-3.106, 4.988, 4.931], [-3.106, 3.089, 4.931], [1.552, 2.491, 5.808], [-7.763, 5.567, 5.848], [-4.658, 7.476, 5.825], [-4.66, 5.577, 5.848], [-1.554, 2.503, 5.812], [1.55, 5.579, 5.828], [-4.657, 2.507, 5.818], [-1.551, 5.581, 5.832], [1.546, 4.971, 7.587], [-1.55, 4.988, 7.6], [-7.757, 4.977, 7.635], [-4.656, 4.993, 7.634], [1.541, 3.078, 7.612], [-4.643, 3.094, 7.627], [-1.554, 3.092, 7.625], [-4.66, 8.054, 7.652], [-0.025, 0.595, 8.508], [-0.008, 2.486, 8.486], [-6.234, 7.446, 8.498], [-3.082, 5.586, 8.53], [0.005, 5.572, 8.528], [-3.097, 2.499, 8.504], [-3.082, 7.493, 8.522], [-6.21, 5.559, 8.58], [3.014, 4.951, 10.25], [0.008, 4.955, 10.273], [-3.047, 4.991, 10.283], [-6.363, 8.042, 10.293], [-2.985, 8.094, 10.319], [-0.023, 3.068, 10.322], [-3.056, 3.089, 10.338], [-6.168, 5.003, 10.411], [-7.827, 7.369, 11.214], [-1.54, 2.49, 11.23], [-7.882, 5.456, 11.248], [-4.604, 2.512, 11.245], [-4.543, 5.505, 11.304], [1.52, 5.565, 11.321], [-1.496, 5.547, 11.324], [-4.669, 7.597, 11.367], [-0.025, 5.446, 13.02], [-9.097, 5.3, 13.078], [-3.421, 5.223, 13.096], [1.469, 3.059, 13.778], [-5.001, 2.797, 13.943], [-1.338, 2.906, 14.002], [-4.471, 7.853, 14.0], [-6.362, 5.42, 14.943], [-1.55, 5.41, 15.375], [0.437, 1.623, 15.662], [-6.13, 8.172, 15.734], [-3.866, 4.263, 15.804], [-3.644, 7.125, 16.564], [0.994, 4.747, 16.36], [-8.002, 4.733, 17.293], [-3.597, 2.125, 17.18], [-5.468, 4.911, 17.666], [-0.965, 2.477, 17.51], [-6.748, 7.452, 18.315], [-2.163, 4.921, 18.288], [2.714, 5.289, 18.992], [-1.985, 7.719, 19.13], [-4.255, 6.476, 19.289], [0.378, 4.04, 19.162], [-7.205, 4.323, 20.045], [-2.532, 1.871, 19.921], [0.891, 1.89, 20.546], [-3.832, 4.352, 20.76], [-5.816, 7.018, 21.112], [-1.256, 4.67, 21.014], [2.197, 4.534, 21.682], [-2.415, 7.142, 21.983], [-0.815, 2.445, 22.228], [-5.215, 5.11, 22.761], [-4.638, 8.655, 22.71], [0.064, 6.103, 22.697], [-7.658, 6.437, 23.219], [-2.599, 4.139, 23.557]]}, "structure_relaxed_in_r2scan": {"lattice_angstrom": [[3.106, 4.974, 0.0], [-9.318, 4.974, 0.0], [-0.846, -0.258, 39.97]], "species": ["Ga", "Ga", "Ga", "Ga", "Ga", "Sc", "Ga", "Ga", "Ga", "Sc", "N", "Sc", "Sc", "Sc", "Al", "N", "N", "N", "Al", "Al", "Al", "N", "N", "N", "N", "N", "Al", "Al", "Al", "Al", "Al", "Al", "Al", "Al", "N", "N", "N", "N", "N", "N", "N", "N", "Al", "Al", "Al", "Al", "Al", "N", "Al", "N", "Al", "N", "Al", "N", "Al", "N", "Al", "N", "Al", "N", "Al", "N", "Al", "N", "Al", "N", "Al", "N", "Al", "N", "Al", "N", "Al", "N", "Al", "N", "Al", "N", "Al", "N", "Al", "N", "Al", "N", "Al", "N", "Al", "N", "Al", "N", "Al", "N", "Al", "N", "Al", "N", "Al", "N", "Al", "N", "Al", "N", "Al", "N", "Al", "N", "Al", "N", "Al", "N", "Al", "N", "Al", "N", "Al", "N", "Al", "N", "Al", "N", "Al", "N", "Al", "N", "Al", "N", "Al", "Al", "Al", "Al", "N", "N", "N", "N", "N", "Al", "Al", "N", "N", "Al", "Al", "N", "Al", "Al", "Al", "N", "N", "N", "N", "Al", "Al", "Al", "N", "Al", "N", "N", "N", "Sc", "Sc", "Sc", "Sc", "Ga", "Ga", "Ga", "Ga", "Sc", "Ga", "Ga", "Ga", "Ga", "Sc", "Sc", "Ga", "Ga", "Ga", "Ga", "Sc", "Sc", "Ga", "Ga", "Ga", "Ga", "Sc", "Sc", "Ga", "Ga", "Ga", "Ga", "Sc", "Sc", "Ga", "Ga", "Ga", "Ga", "Sc", "Sc"], "cartesian_positions_angstrom": [[1.582, 4.35, -15.876], [-3.021, 6.923, -15.481], [-0.364, 7.472, -15.344], [-5.323, 8.523, -15.296], [-0.056, 2.303, -15.371], [-5.658, 4.671, -14.68], [0.218, 5.218, -13.913], [-2.997, 4.908, -13.85], [-0.07, 0.379, -13.78], [-7.356, 7.525, -13.279], [-6.193, 5.801, -13.05], [-1.43, 2.778, -13.013], [-4.546, 7.132, -12.943], [-1.486, 7.098, -12.863], [-6.224, 4.988, -11.359], [-3.1, 8.026, -11.282], [-6.205, 8.044, -11.251], [-0.047, 3.046, -11.216], [-6.207, 9.934, -11.256], [0.013, 4.932, -11.249], [-3.097, 4.907, -11.263], [-3.11, 2.998, -11.215], [-4.656, 5.576, -10.384], [-7.756, 5.55, -10.351], [-1.555, 5.587, -10.351], [1.553, 5.532, -10.321], [-7.775, 7.453, -10.328], [-4.663, 7.497, -10.268], [-1.567, 2.444, -10.247], [-1.575, 7.491, -10.233], [-4.662, 5.008, -8.551], [-7.763, 4.994, -8.543], [1.551, 4.958, -8.523], [-1.553, 4.984, -8.535], [1.548, 3.065, -8.525], [-4.658, 8.065, -8.5], [-1.56, 3.087, -8.496], [-4.664, 3.109, -8.486], [-3.106, 5.582, -7.641], [-0.003, 0.59, -7.633], [-6.21, 5.577, -7.638], [-0.003, 5.572, -7.633], [-6.219, 7.472, -7.617], [-0.0, 2.488, -7.616], [-3.11, 7.479, -7.602], [-3.108, 2.498, -7.603], [-3.107, 4.99, -5.832], [-3.107, 3.091, -5.825], [-0.001, 4.986, -5.828], [0.001, 3.087, -5.832], [-6.211, 4.992, -5.831], [-3.107, 8.065, -5.824], [0.001, 0.013, -5.828], [-6.213, 8.061, -5.831], [-4.659, 2.501, -4.931], [-1.553, 5.576, -4.931], [-1.553, 2.501, -4.931], [1.553, 5.576, -4.931], [-4.659, 7.475, -4.931], [-4.659, 5.576, -4.931], [1.553, 2.501, -4.931], [-7.765, 5.576, -4.931], [-1.553, 4.988, -3.138], [-1.553, 3.089, -3.138], [1.553, 4.988, -3.138], [1.553, 3.089, -3.138], [-4.659, 4.988, -3.138], [-4.659, 3.089, -3.138], [-7.765, 4.988, -3.138], [-4.659, 8.062, -3.138], [-3.106, 2.501, -2.242], [0.0, 5.576, -2.242], [0.0, 2.501, -2.242], [0.0, 0.602, -2.242], [-3.106, 7.475, -2.242], [-3.106, 5.576, -2.242], [-6.212, 7.475, -2.242], [-6.212, 5.576, -2.242], [0.0, 4.988, -0.448], [0.0, 3.089, -0.448], [0.0, 0.014, -0.448], [-6.212, 8.062, -0.448], [-3.106, 4.988, -0.448], [-3.106, 3.089, -0.448], [-6.212, 4.988, -0.448], [-3.106, 8.062, -0.448], [-1.553, 2.501, 0.448], [1.553, 5.576, 0.448], [1.553, 2.501, 0.448], [-7.765, 5.576, 0.448], [-4.659, 2.501, 0.448], [-1.553, 5.576, 0.448], [-4.659, 7.475, 0.448], [-4.659, 5.576, 0.448], [1.553, 4.988, 2.242], [1.553, 3.089, 2.242], [-7.765, 4.988, 2.242], [-4.659, 8.062, 2.242], [-1.553, 4.988, 2.242], [-1.553, 3.089, 2.242], [-4.659, 4.988, 2.242], [-4.659, 3.089, 2.242], [0.0, 2.501, 3.138], [0.0, 0.602, 3.138], [-6.212, 7.475, 3.138], [-6.212, 5.576, 3.138], [-3.106, 2.501, 3.138], [0.0, 5.576, 3.138], [-3.106, 7.475, 3.138], [-3.106, 5.576, 3.138], [0.0, 0.014, 4.931], [-6.212, 8.062, 4.931], [-6.212, 4.988, 4.931], [-3.106, 8.062, 4.931], [0.0, 4.988, 4.931], [0.0, 3.089, 4.931], [-3.106, 4.988, 4.931], [-3.106, 3.089, 4.931], [1.55, 2.491, 5.819], [-7.763, 5.566, 5.838], [-4.658, 7.476, 5.839], [-4.66, 5.576, 5.839], [-1.555, 2.503, 5.826], [1.549, 5.578, 5.82], [-4.657, 2.506, 5.83], [-1.551, 5.578, 5.825], [1.54, 4.974, 7.599], [-1.554, 4.99, 7.611], [-7.761, 4.979, 7.644], [-4.661, 4.994, 7.642], [1.535, 3.078, 7.603], [-4.644, 3.093, 7.623], [-1.56, 3.093, 7.621], [-4.663, 8.054, 7.646], [-0.028, 0.599, 8.492], [-0.012, 2.492, 8.507], [-6.239, 7.449, 8.511], [-3.088, 5.59, 8.517], [-0.003, 5.573, 8.522], [-3.101, 2.502, 8.532], [-3.085, 7.496, 8.539], [-6.212, 5.562, 8.563], [3.006, 4.958, 10.254], [-0.007, 4.964, 10.293], [-3.059, 5.0, 10.288], [-6.374, 8.05, 10.273], [-2.989, 8.1, 10.31], [-0.027, 3.079, 10.31], [-3.061, 3.098, 10.342], [-6.176, 5.008, 10.42], [-7.832, 7.378, 11.225], [-1.534, 2.5, 11.253], [-7.882, 5.467, 11.207], [-4.616, 2.536, 11.279], [-4.552, 5.519, 11.294], [1.515, 5.579, 11.283], [-1.518, 5.567, 11.316], [-4.682, 7.603, 11.379], [0.025, 5.499, 13.042], [-9.062, 5.317, 13.092], [-3.318, 5.242, 13.07], [1.478, 3.086, 13.726], [-4.906, 2.815, 13.994], [-1.27, 2.917, 13.977], [-4.362, 7.931, 13.966], [-6.298, 5.444, 14.932], [-1.478, 5.542, 15.38], [0.539, 1.731, 15.687], [-6.116, 8.17, 15.653], [-3.762, 4.31, 15.772], [-3.614, 7.202, 16.541], [1.051, 4.833, 16.287], [-8.008, 4.762, 17.198], [-3.582, 2.238, 17.176], [-5.43, 4.939, 17.61], [-0.908, 2.474, 17.559], [-6.712, 7.469, 18.249], [-2.126, 4.936, 18.254], [2.705, 5.275, 18.954], [-1.98, 7.771, 19.118], [-4.228, 6.5, 19.255], [0.413, 4.08, 19.122], [-7.227, 4.339, 19.979], [-2.534, 1.89, 19.882], [0.895, 1.907, 20.464], [-3.824, 4.401, 20.732], [-5.809, 7.016, 21.08], [-1.224, 4.684, 20.975], [2.196, 4.555, 21.66], [-2.433, 7.122, 21.905], [-0.821, 2.456, 22.151], [-5.308, 5.043, 22.702], [-4.624, 8.657, 22.686], [0.064, 6.163, 22.652], [-7.689, 6.461, 23.182], [-2.522, 4.23, 23.565]]}}], "notes_on_the_results": {"known_limit": "This design's search didn't favour stoichiometric faces.", "notes": ["the chemical potentials given are in the middle of the range that the two crystals allow; the search could add or remove atoms at those, as if from a reservoir, and the interface energy includes what that gained; had the two crystals been their only source, with pure elements left over, the same cells would give about 2.0 J/m², or less if those elements reacted in turn"]}, "run_times": ["structure search with the learned potential PET-MAD, 2 runs (196 atoms): 647 to 668 s each on 16 vCPUs (AMD EPYC).", "r²SCAN relaxation in our DFT code, 2 runs (196 atoms): 198 to 301 s each on 16 vCPUs (AMD EPYC).", "r²SCAN single point in our DFT code (196 atoms): 665 s on 16 vCPUs (AMD EPYC).", "r²SCAN single point in our DFT code (196 atoms): 146 s on 16 vCPUs (AMD EPYC)."]}